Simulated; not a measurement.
{"material": "YCu2Sn2", "space_group": "P4/nmm (129)", "method": "Plane-wave PAW DFT in our DFT code, on a perfect, fully ordered crystal, which may really be disordered, or stable only at another pressure or temperature. The main method, r²SCAN, relaxed it at 0 K within its space group, and searched its primitive cell for a lower electronic or magnetic state. Its Fermi surface is in r²SCAN, PBEsol, LAK (the meta-GGA of Lebeda, Aschebrock and Kümmel), HSE06 and r²SCAN with spin–orbit coupling, all from that structure and any moments, with no further search. Spin–orbit coupling is left out unless it's named. The interpolated bands were cut into sheets at a row of energies, for a thermal mean at 295 K, and Chambers's formula was summed over the electrons' semiclassical orbits on them, without magnetic breakdown. Except in any section on phonons, the scattering isn't calculated. Every state is assumed to have either the same mean free path λ or the same relaxation time, whose size then cancels from the weak-field Hall coefficient. In r²SCAN, PBEsol, LAK, HSE06 and r²SCAN with spin–orbit coupling the sheets are the program's coarser ones, since the run with the usual ones failed. The Hall tensors for assumed scattering in r²SCAN, PBEsol, LAK, HSE06 and r²SCAN with spin–orbit coupling, at 295 K, and any bands' parts of them, come instead from further runs, in which our own code summed the weak-field limit of Chambers's formula over the sheets' triangles, with no orbits. Those sheets were cut at the usual accuracy, though in r²SCAN with spin–orbit coupling without the program's optional refinement.", "definitions": "The Hall tensor R is that of E = (R B) × J, and is negative for electrons. Its mean is a third of its trace. The Hall density is 1/|eR|, from that mean, and counts the carriers only for a single round pocket. ρλ is the resistivity times an equal path, and its mean is that of the mean conductivity. The Hall mobility is the size of the mean R over the mean resistivity, so in an anisotropic metal it mixes directions. It's left out where the anisotropy is extreme, or puts it above the mobility for every choice of axes. The ballistic conductance is per area of the named plane. x lies along a, y in the plane of a and b, and z at right angles to both.", "tests": "Our tests, as shares of a Hall tensor's largest component (or of 0.5e-10 m³/C, if that is more), for assumed scattering: in the main method, finer meshes and sheets moved about 4,000 metals' tensors at 0 K by a median 0.3%, about one in 100 by over 10%, and the worst by 56%. Our own sum over the triangles stands in for the orbits where the usual sheets failed, where ρλ differs over tenfold between directions, or where the tensors at 0 and 295 K lie very far apart. In PBEsol, VASP with BoltzTraP2 repeated 131 cells of up to 8 atoms within a median 2.5% for equal paths and 5% for equal times, though a tenth were over about 20% off, and the worst 73%. The finer settings moved the mean transverse magnetoresistance at 100 T nm by a median 0.3% of itself and up to 20%, where it's over 0.001%. HSE06's k-mesh is twice as coarse as the others', and neither it nor the phonons' meshes were tested.", "lab_check": "Our Hall coefficients missed their lab check, which was fixed beforehand for equal paths. In 15 nonmagnetic compounds at room temperature, two of them silicides and none an aluminide, the main method's differed from the measured ones by a median 59%, with one sign wrong, and 5 of 14 elements' signs were wrong too. For equal times the compounds' differed by 57%, with no sign wrong. With the phonons' own scattering they differed by 39%, with no sign wrong, in the 14 that gave a value. Most of the measurements are of films or were read off figures, and three doubtful ones were left out. Other studies of three of our worst misses, which we looked for only afterwards, differ from those used by up to tenfold and lie nearer to ours, so these figures may overstate our errors up to twofold.", "doubts": ["Some of these results are doubtful; see the notes after them."], "with_the_phonons'_scattering": "Its phonons weren't calculated, so its stability is unchecked too.", "Hall_coefficient_at_295_K_for_assumed_scattering_1e-10_m3_C": {"r²SCAN": {"equal_mean_free_paths": {"field along a": 2.06, "field along c": 2.82, "mean": 2.32}, "equal_relaxation_times": {"field along a": 1.38, "field along c": 1.47, "mean": 1.41}}, "PBEsol": {"equal_mean_free_paths": {"field along a": 1.44, "field along c": 2.91, "mean": 1.93}, "equal_relaxation_times": {"field along a": 0.906, "field along c": 1.54, "mean": 1.12}}, "LAK": {"equal_mean_free_paths": {"field along a": 2.57, "field along c": 2.62, "mean": 2.59}, "equal_relaxation_times": {"field along a": 2.08, "field along c": 1.37, "mean": 1.84}}, "HSE06": {"equal_mean_free_paths": {"field along a": 1.48, "field along c": 3.0, "mean": 1.99}, "equal_relaxation_times": {"field along a": 0.913, "field along c": 1.24, "mean": 1.02}}, "r²SCAN with spin–orbit coupling": {"equal_mean_free_paths": {"field along a": 2.38, "field along c": 2.5, "mean": 2.42}, "equal_relaxation_times": {"field along a": 1.78, "field along c": 1.32, "mean": 1.63}}}, "its_mean_for_equal_paths": {"sign": "All 5 methods with a value have it positive, though they share that assumption.", "range_across_methods_1e-10_m3_C": 0.66, "as_percent_of_their_mean_size": 29.0}, "from_that_mean": {"r²SCAN": {"sign": "as of holes", "Hall_density_1e22_per_cm3": 2.69, "Hall_density_per_atom": 0.545, "Hall_mobility_for_each_nm_of_path_cm2_V_s": 1.43}, "PBEsol": {"sign": "as of holes", "Hall_density_1e22_per_cm3": 3.23, "Hall_density_per_atom": 0.654, "Hall_mobility_for_each_nm_of_path_cm2_V_s": 1.19}, "LAK": {"sign": "as of holes", "Hall_density_1e22_per_cm3": 2.41, "Hall_density_per_atom": 0.488, "Hall_mobility_for_each_nm_of_path_cm2_V_s": 1.59}, "HSE06": {"sign": "as of holes", "Hall_density_1e22_per_cm3": 3.14, "Hall_density_per_atom": 0.636, "Hall_mobility_for_each_nm_of_path_cm2_V_s": 1.21}, "r²SCAN with spin–orbit coupling": {"sign": "as of holes", "Hall_density_1e22_per_cm3": 2.58, "Hall_density_per_atom": 0.522, "Hall_mobility_for_each_nm_of_path_cm2_V_s": 1.45}}, "by_band_in_r²SCAN_for_equal_paths": {"about": "The bands near the Fermi level, upwards in energy, but for those with next to no part. Two that a screw axis sticks together on a face of the zone count as one.", "bands": [{"percent_of_the_conductivity": 36.6, "part_of_the_mean_Hall_coefficient_1e-10_m3_C": 5.65}, {"percent_of_the_conductivity": 63.4, "part_of_the_mean_Hall_coefficient_1e-10_m3_C": -3.33}]}, "magnetoresistance": {"about": "The rise of the resistivity in a field, in % and to no finer than 0.001, for equal paths. It depends only on the field times the path. A mean is over fields and currents along x, y and z. These values have no lab check.", "transverse_mean": {"r²SCAN": {"100 T nm": 4.5, "1000 T nm": 73.0}, "PBEsol": {"100 T nm": 4.6, "1000 T nm": 75.0}, "LAK": {"100 T nm": 4.1, "1000 T nm": 70.0}, "HSE06": {"100 T nm": 4.3, "1000 T nm": 69.0}, "r²SCAN with spin–orbit coupling": {"100 T nm": 4.1, "1000 T nm": 71.0}}, "longitudinal_mean": {"r²SCAN": {"100 T nm": 2.8, "1000 T nm": 34.0}, "PBEsol": {"100 T nm": 2.9, "1000 T nm": 33.0}, "LAK": {"100 T nm": 2.6, "1000 T nm": 34.0}, "HSE06": {"100 T nm": 2.7, "1000 T nm": 34.0}, "r²SCAN with spin–orbit coupling": {"100 T nm": 2.4, "1000 T nm": 31.0}}, "in_r²SCAN_at_100_T_nm": {"field along x": {"current along x": 3.0, "current along y": 4.0, "current along z": 6.3}, "field along y": {"current along x": 4.0, "current along y": 3.0, "current along z": 6.3}, "field along z": {"current along x": 3.2, "current along y": 3.2, "current along z": 2.4}}}, "Fermi_surface": {"r²SCAN": {"rho_lambda_1e-16_ohm_m2": {"along a": 14.7, "along c": 20.4, "mean": 16.2}, "mean_speed_1e5_m_s": 7.56, "ballistic_conductance_1e15_S_m2": {"(001)": 0.38, "(100)": 0.497, "(110)": 0.476, "(101)": 0.494, "(111)": 0.475}}, "PBEsol": {"rho_lambda_1e-16_ohm_m2": {"along a": 14.8, "along c": 19.8, "mean": 16.2}, "mean_speed_1e5_m_s": 7.06, "ballistic_conductance_1e15_S_m2": {"(001)": 0.385, "(100)": 0.492, "(110)": 0.473, "(101)": 0.493, "(111)": 0.474}}, "LAK": {"rho_lambda_1e-16_ohm_m2": {"along a": 14.9, "along c": 20.3, "mean": 16.3}, "mean_speed_1e5_m_s": 7.63, "ballistic_conductance_1e15_S_m2": {"(001)": 0.383, "(100)": 0.492, "(110)": 0.471, "(101)": 0.491, "(111)": 0.47}}, "HSE06": {"rho_lambda_1e-16_ohm_m2": {"along a": 14.5, "along c": 22.3, "mean": 16.4}, "mean_speed_1e5_m_s": 8.86, "ballistic_conductance_1e15_S_m2": {"(001)": 0.355, "(100)": 0.499, "(110)": 0.477, "(101)": 0.495, "(111)": 0.474}}, "r²SCAN with spin–orbit coupling": {"rho_lambda_1e-16_ohm_m2": {"along a": 15.1, "along c": 21.3, "mean": 16.7}, "mean_speed_1e5_m_s": 7.31, "ballistic_conductance_1e15_S_m2": {"(001)": 0.364, "(100)": 0.479, "(110)": 0.463, "(101)": 0.477, "(111)": 0.463}}}, "at_0_K": {"Hall_coefficient_1e-10_m3_C": {"r²SCAN": {"equal_mean_free_paths": {"field along a": 1.62, "field along c": 2.65, "mean": 1.96}, "equal_relaxation_times": {"field along a": 0.907, "field along c": 1.41, "mean": 1.07}}}, "largest_change_of_a_component_with_finer_meshes_and_sheets_in_r²SCAN": {"equal_mean_free_paths": {"1e-10_m3_C": 0.027, "percent_of_the_largest_component": 1.0}, "equal_relaxation_times": {"1e-10_m3_C": 0.02, "percent_of_the_largest_component": 1.4}}}, "copper_calculated_likewise": {"Hall_coefficient_at_295_K_1e-10_m3_C": {"with_the_phonons'_scattering": {"r²SCAN": -0.399, "PBEsol": -0.389, "RPBE": -0.477}, "equal_mean_free_paths": {"r²SCAN": -0.357, "PBEsol": -0.358, "LAK": -0.35, "HSE06": -0.375}, "equal_relaxation_times": {"r²SCAN": -0.452, "PBEsol": -0.453, "LAK": -0.444, "HSE06": -0.472}}, "transverse_magnetoresistance_at_100_T_nm_percent": {"r²SCAN": 0.027, "PBEsol": 0.027, "LAK": 0.027, "HSE06": 0.028}}, "structure_in_r²SCAN": {"conventional_cell": {"lengths_A": [4.3449, 4.3449, 10.7225], "angles_deg": [90.0, 90.0, 90.0]}, "primitive_vectors_A": [[4.3449, 0.0, 0.0], [0.0, 4.3449, 0.0], [0.0, 0.0, 10.7225]], "fractional_sites": [["Y", 0.5, 0.0, 0.2356], ["Y", 0.0, 0.5, 0.7644], ["Cu", 0.0, 0.0, 0.0], ["Cu", 0.5, 0.5, 0.0], ["Cu", 0.5, 0.0, 0.6392], ["Cu", 0.0, 0.5, 0.3608], ["Sn", 0.0, 0.0, 0.5], ["Sn", 0.5, 0.5, 0.5], ["Sn", 0.5, 0.0, 0.8705], ["Sn", 0.0, 0.5, 0.1295]]}, "notes_on_the_results": {"doubts": ["In HSE06 the program warned of a possible lower state, with a gap or unpaired spins, though true metals can get that warning too. None was searched for.", "In r²SCAN with spin–orbit coupling the Hall tensor's terms change sharply with energy, which our row of energies may not resolve, so at 295 K it may be 10% off or more."]}, "run_times": ["r²SCAN relaxation of the crystal, with a search for lower electronic states, in our DFT code (10 atoms): 140 s on 32 vCPUs (AMD EPYC 9755).", "r²SCAN Fermi sheets at 295 K, with their orbits in a magnetic field, in our DFT code, in which at least one calculation stopped for want of memory: 75 s on 16 vCPUs (Intel Xeon).", "r²SCAN Fermi sheets at 295 K, with their orbits in a magnetic field, in our DFT code (10 atoms): 175 s on 16 vCPUs (Intel Xeon).", "r²SCAN Fermi sheets at 0 K, with their orbits in a magnetic field, in our DFT code, 2 runs (10 atoms): 56 to 96 s each on 16 vCPUs (Intel Xeon).", "PBEsol Fermi sheets at 295 K, with their orbits in a magnetic field, in our DFT code, in which at least one calculation stopped for want of memory: 60 s on 16 vCPUs (Intel Xeon).", "PBEsol Fermi sheets at 295 K, with their orbits in a magnetic field, in our DFT code (10 atoms): 139 s on 16 vCPUs (Intel Xeon).", "LAK Fermi sheets at 295 K, with their orbits in a magnetic field, in our DFT code, in which at least one calculation stopped for want of memory: 124 s on 16 vCPUs (Intel Xeon).", "LAK Fermi sheets at 295 K, with their orbits in a magnetic field, in our DFT code (10 atoms): 126 s on 16 vCPUs (Intel Xeon).", "HSE06 Fermi sheets at 295 K, with their orbits in a magnetic field, in our DFT code, in which at least one calculation stopped for want of memory: 156 s on 16 vCPUs (Intel Xeon).", "HSE06 Fermi sheets at 295 K, with their orbits in a magnetic field, in our DFT code (10 atoms): 131 s on 16 vCPUs (Intel Xeon).", "r²SCAN with spin–orbit coupling Fermi sheets at 295 K, with their orbits in a magnetic field, in our DFT code, in which at least one calculation stopped for want of memory: 232 s on 16 vCPUs (Intel Xeon).", "r²SCAN with spin–orbit coupling Fermi sheets at 295 K, with their orbits in a magnetic field, in our DFT code (10 atoms): 86 s on 16 vCPUs (AMD EPYC).", "r²SCAN Fermi sheets at 295 K, for the sum over their triangles, in our DFT code, 2 runs (10 atoms): 96 to 355 s each on 16 vCPUs (AMD EPYC, Intel Xeon).", "PBEsol Fermi sheets at 295 K, for the sum over their triangles, in our DFT code, 2 runs (10 atoms): 82 to 450 s each on 16 vCPUs (Intel Xeon).", "LAK Fermi sheets at 295 K, for the sum over their triangles, in our DFT code, 2 runs (10 atoms): 50 to 361 s each on 16 vCPUs (AMD EPYC, Intel Xeon).", "HSE06 Fermi sheets at 295 K, for the sum over their triangles, in our DFT code, 2 runs (10 atoms): 78 to 1,072 s each on 16 vCPUs (AMD EPYC, Intel Xeon).", "r²SCAN with spin–orbit coupling Fermi sheets at 295 K, for the sum over their triangles, in our DFT code (10 atoms): 218 s on 16 vCPUs (Intel Xeon)."]}